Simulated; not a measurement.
{"what": "Modifying a surface, as before an etch: O replaced by S, on bare rutile SnO₂(110)", "coverage": "2 exchanges in the cell, which is 1.6 per nm², or 1/3 for each (1×1) cell of the unreconstructed face", "series": "The coverage changes, through 1, 2, 3, 4, 6 and 9 in the cell.", "method": "Plane-wave PAW DFT in our DFT code, with a smooth cutoff centred on 570 eV, a Γ-centred 2×2 mesh, a dipole correction, and Gaussian smearing of 0.02 eV, extrapolated to zero. Slabs and gases were relaxed in r²SCAN+rVV10. RPBE, rev-vdW-DF2 and HSE06 are single points on the r²SCAN+rVV10 structures and lattice, and of those only rev-vdW-DF2 has dispersion. The cell keeps the untreated lattice, so a modified layer can be strained. Energies have no zero-point, thermal or spin–orbit terms, and none is a barrier. Each slab's energy had a search for lower electronic states, spin-polarised ones included (a lighter one in HSE06). Each gas is the lowest of a few shapes, in each functional's own lowest spin, which needn't be the measured ground state.", "starting_surface": "Sn₄₈O₉₆, over 128.8 Å². The slab was cut from the bulk crystal, with 4 trilayers, of which the lowest 2 are held. Its back is bare and relaxed. Binding on this face changes with the number of layers. On the bare slab, split water is bound about 0.1 eV (6%) more weakly than with five or six.", "search": "Basin hopping with short anneals, on the learned potentials PET-MAD-XS and PET-MAD-S (1.6), which have no spin, tried 6,725 structures, with the added atoms on the surface, in its bonds and beneath it. The surface's own atoms could move, but none was added or lost beyond the exchange, which fixes only the net composition. A structure didn't count if a molecule had come off, if two like added atoms had bonded, if one lay among the held atoms, or if it stood over 6 Å above the starting top. DFT calculated 14 of them and relaxed 4, with PET-MAD-S choosing the optimiser's steps. The lowest in this cell needn't be the real surface's form, nor one that it can reach.", "known_errors": "This surface's values haven't been checked against measurements. On elemental metals, r²SCAN+rVV10 overbound 14 measured adatoms by a mean 12% of their bonds (0.41 eV), and RPBE erred by 5%. Against nine measured enthalpies of reactions among main-group gases, the bare electronic energies were off by a mean 2% (0.16 eV) in r²SCAN+rVV10, 8% in RPBE, 5% in rev-vdW-DF2 and 2% in HSE06. Against four of tungsten's fluorides, which also lack spin–orbit coupling, r²SCAN+rVV10 overbound by a mean 7% (0.9 eV). Removal energies haven't been checked against measurements, and aren't etch rates. They can jump by several eV between coverages, with how well the hole heals. Of about 1,600 whose remaining atoms another calculation also reached, a fifth were over 10% lower with the rest in its lowest known form. RPBE's removal energies can be far below the others'. In one test each on Si, TiN and HfO₂, relaxing the slabs in RPBE at its own volume raised them by 1, 5 and 19% (up to 0.65 eV), which closed under a fifth of that difference. A second search, twice as hard and from another seed, ended over 0.05 eV a cell above or below the first in 3 of 78 plain overlayers, and in 33 of 76 rebuilt layers. Those 33 differed by a median 3% of the mean reaction energy (0.04 eV), and four by over 10%. On the same structures and one k-point, VASP differed from our DFT code by a mean 0.7% in both 173 reaction energies (0.01 eV) and 100 removal energies (0.03 eV).", "lowest_structure_in_r²SCAN+rVV10": "The added atoms lie on the surface, and break none of its back bonds.", "reaction_energies_eV (negative is downhill)": [{"reaction": "O(surface) + H₂S(g) → S(surface) + H₂O(g)", "mean_from_the_starting_surface": {"r²SCAN+rVV10": -0.67, "RPBE": -0.51, "rev-vdW-DF2": -0.66, "HSE06": -0.73}, "methods_on_its_sign": "they agree", "mean_from_1_to_2_in_the_cell": {"r²SCAN+rVV10": -0.64, "RPBE": -0.48, "rev-vdW-DF2": -0.63, "HSE06": -0.69}}, {"reaction": "O(surface) + 1/2 S₂(g) → S(surface) + 1/2 O₂(g)", "mean_from_the_starting_surface": {"r²SCAN+rVV10": 1.0, "RPBE": 1.09, "rev-vdW-DF2": 1.0, "HSE06": 0.95}, "methods_on_its_sign": "they agree"}], "the_modified_layer": {"about": "All in r²SCAN+rVV10, as means over each group. For the surface's own atoms, two numbers are the values before and after the modification. Bonds are judged by distance. A back bond joins two of the starting surface's atoms, other than H and terminal groups, and counts as broken once it's 25% longer or another atom has gone into it. ICOHP (more negative for a stronger covalent bond, and not a bond energy) and the bond order ICOBI come from our DFT code's own, still provisional projection, and compare only between bonds of the same elements. Bader's charges are left out where their basins are in doubt. Löwdin's depend on the projection, and show only trends.", "added_atoms": [{"atoms": "2 S, bonded to 2 Sn", "height_over_those_Å": 1.75, "Bader_charge_e": -0.86, "Löwdin_charge_e": -0.41, "S–Sn": {"length_Å": 2.403, "ICOHP_eV": -5.46, "ICOBI": 0.8}}], "lowest_and_highest_added_atom_over_the_starting_top_Å": [0.61, 0.61], "mean_distance_to_the_nearest_like_added_atom_Å": {"S": 6.71}, "the_surface's_atoms": [{"atoms": "4 Sn, bonded to 1 S of the added atoms", "rise_Å": 0.01, "Bader_charge_e": [2.57, 2.4], "change_of_Löwdin_charge_e": -0.19, "back_bonds_an_atom": {"before": 6.0, "kept": 5.0, "lost_in_the_exchange": 1.0}, "kept_back_bonds": {"to": "O", "length_Å": [2.104, 2.102], "ICOHP_eV": [-4.31, -4.27], "ICOBI": [0.46, 0.459]}}], "broken_back_bonds_in_the_cell": 0}, "levels_eV": {"about": "The edges are the highest filled and lowest empty levels on the mesh, from the vacuum over the top face. The whole slab's are often states of its untreated back, so the upper half's take only levels with a third or more of their weight above about the starting slab's middle, and can jump by 1 eV or more as a level crosses that share. They are a thin slab's, which may be surface states, and aren't the bulk's ionisation energy or electron affinity.", "edges": {"r²SCAN+rVV10": {"before": {"whole_slab": [-7.85, -6.41], "upper_half": [-7.85, -6.41]}, "after": {"whole_slab": [-7.14, -6.44], "upper_half": [-7.14, -6.44]}}, "HSE06": {"before": {"whole_slab": [-8.66, -6.23], "upper_half": [-8.66, -6.23]}, "after": {"whole_slab": [-7.62, -6.25], "upper_half": [-7.62, -6.25]}}}, "rise_of_the_vacuum_level_over_the_held_atoms'_potential": {"r²SCAN+rVV10": 0.07, "RPBE": 0.08, "rev-vdW-DF2": 0.01, "HSE06": 0.06}}, "other_structures": {"others_that_r²SCAN+rVV10_relaxed_to_within_0.01_to_0.2_eV_a_cell": 1, "some_with_other_sites_or_bonds (which needn't be the next lowest)": [{"r²SCAN+rVV10_energy_above_this_one_eV_a_cell": 0.39, "added_atoms": "2 S bonded to 3 Sn. Broken bonds of the surface's own: 0."}]}, "structure": {"about": "Relaxed in r²SCAN+rVV10, in Cartesian Å, and without its 102 deepest atoms.", "cell": [[11.709, 0.0, 0.0], [4.018, 10.997, 0.0], [0.0, 0.0, 32.0]], "added": ["S 2.62 1.83 15.49", "S 10.48 7.33 15.49"], "others": ["O 15.69 10.97 14.89", "O 5.28 3.69 14.89", "O 13.14 9.19 14.89", "O 7.83 5.47 14.89", "Sn 1.27 0.89 13.73", "Sn 3.96 2.77 13.73", "Sn 9.14 6.39 13.73", "Sn 11.83 8.27 13.73", "Sn 6.55 4.58 13.70", "Sn 14.41 10.08 13.70", "O 5.34 6.31 13.57", "O 9.19 0.81 13.57", "O 7.76 2.86 13.57", "O 3.91 8.35 13.57", "O 11.80 2.64 13.56", "O 2.73 4.48 13.56", "O 7.95 8.14 13.56", "O 10.59 9.98 13.56", "O 10.37 4.68 13.56", "O 13.01 6.53 13.56", "O 6.53 10.18 13.56", "O 5.15 1.03 13.56", "Sn 12.40 4.58 13.31", "Sn 8.56 10.08 13.31", "Sn 9.78 2.75 13.29", "Sn 3.32 6.42 13.29", "Sn 5.93 8.25 13.29", "Sn 7.17 0.92 13.29", "O 2.62 1.83 12.33", "O 10.48 7.33 12.33", "O 11.71 0.00 12.26", "O 5.24 3.67 12.26", "O 7.86 5.50 12.26", "O 13.10 9.17 12.26", "O 12.41 4.58 11.32", "O 8.56 10.08 11.32", "O 9.78 2.75 11.31", "O 3.32 6.42 11.31", "O 5.94 8.25 11.31", "O 7.17 0.92 11.31"]}, "beyond_DFT": {"method": "The RPA is exact exchange and the random-phase approximation's correlation on PBEsol's orbitals, in our DFT code, as single points without spin on the r²SCAN+rVV10 structures, and rSE adds renormalised single excitations. The slabs have one shifted k-point, or 2×2 where that needed a large correction, and 10 Å or more of vacuum, and the response a cutoff of 200 eV, with our DFT code's own corrections for the mesh and that cutoff. A 2×2 mesh moved three such energies by at most 2%, and six with large corrections by 1 to 22% (about 0.02 eV at most). 400 eV moved three on Si(100) by about 1%. These values haven't been checked against measurements.", "k_mesh": "1×1", "reaction": "O(surface) + H₂S(g) → S(surface) + H₂O(g)", "mean_from_the_starting_surface_eV": {"RPA": -0.66, "RPA+rSE": -0.39}}, "run_times": ["r²SCAN+rVV10 relaxation of the starting surface in our DFT code, with other functionals' single points (144 atoms): 1,096 s on 16 vCPUs (AMD EPYC).", "r²SCAN+rVV10 relaxations of a gas in our DFT code, with other functionals' single points, 4 runs (2 to 3 atoms): 143 to 800 s each on 8 vCPUs (AMD EPYC).", "relaxations with the treatment undone, on the learned potential PET-MAD-S (1.6): 226 s on 16 vCPUs (AMD EPYC).", "HSE06 single points in our DFT code, from r²SCAN+rVV10's states (144 atoms): 2,772 s on 32 vCPUs (AMD EPYC 9755).", "basin hopping on the learned potentials PET-MAD-XS and PET-MAD-S (1.6), 2 runs (144 atoms): 1,350 to 1,615 s each on 16 vCPUs (AMD EPYC, Intel Xeon).", "r²SCAN+rVV10 relaxations of a coverage's candidates in our DFT code, with other functionals' single points (144 atoms): 2,147 s on 16 vCPUs (AMD EPYC).", "HSE06 single points in our DFT code, from r²SCAN+rVV10's states (144 atoms): 70 s on one H100.", "the RPA on PBEsol's orbitals, in our DFT code, 4 runs (3 to 144 atoms): 13 to 87 s each on one H100."]}